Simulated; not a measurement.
{"formula": "C8H20AuF6N4P", "space_group": "C2/m", "property": "Bader charges", "method": {"name": "r²SCAN+rVV10, with Bader's analysis of the density", "program": "our DFT code", "known_error": "In our tests on over 100 crystals, our DFT code's and VASP's mean charges of an element differed by 0.01 e in the median, and by about 0.3 e at most, in perchlorates, where our DFT code's match a calculation with all the electrons."}, "notes": ["Sites are numbered by element in the order of the structure's list, and are given only where an element's atoms differ by 0.05 e or more.", "A Bader charge is not an oxidation state: in a salt it's usually smaller, and in an alloy it also counts how the atoms share the space.", "Our own script averages the atoms' charges, and gives any maximum of the density on a bond between two like atoms of a non-metal or metalloid to those atoms.", "The values leave out spin–orbit coupling.", "The remaining notes are on the crystal's structure and ground state.", "In a crystal of molecules, the gap in r²SCAN+rVV10 was typically 35 to 45% narrower than by G₀W₀ in our tests."], "structure": {"cell": {"a": 12.133, "b": 6.965, "c": 8.543, "beta": 98.71}, "sites": [["N", "4i", 0.2128, 0, 0.2189], ["N", "4i", 0.2412, 0, 0.9623], ["H", "4i", 0.1139, 0, 0.768], ["H", "4i", 0.2039, 0, 0.4584], ["H", "4i", 0.2963, 0, 0.253], ["H", "4i", 0.4021, 0, 0.9077], ["H", "8j", 0.0942, 0.1279, 0.3433], ["H", "8j", 0.1118, 0.3722, 0.9169], ["H", "8j", 0.2364, 0.1272, 0.7392], ["Au", "2a", 0, 0, 0], ["C", "4i", 0.1464, 0, 0.3473], ["C", "4i", 0.1694, 0, 0.0662], ["C", "4i", 0.2046, 0, 0.792], ["C", "4i", 0.3616, 0, 0.0127], ["P", "2d", 0, 0.5, 0.5], ["F", "4i", 0.4166, 0, 0.6306], ["F", "8j", 0.075, 0.3358, 0.5993]], "relaxed_in": "r²SCAN+rVV10", "starting_structure": "a measured one from the Crystallography Open Database"}, "values": {"mean_charges_e": {"N": -1.3, "H": 0.1, "Au": 0.15, "C": 0.51, "P": 4.0, "F": -0.83}, "charges_of_unlike_sites_e": {"H1": 0.07, "H2": 0.06, "H3": 0.46, "H4": 0.08, "H5": 0.06, "H6": 0.05, "H7": 0.05, "C1": 0.33, "C2": 1.07, "C3": 0.34, "C4": 0.29}, "mean_basin_volumes_Å3": {"N": 11.9, "H": 5.8, "Au": 30.4, "C": 8.6, "P": 2.1, "F": 14.6}}, "ground_state": {"method": "r²SCAN+rVV10", "program": "our DFT code", "energy_above_hull_meV_per_atom": 154, "magnetic_order": "none"}, "notes_on_the_results": {"notes": ["The remaining notes are on the crystal's structure and ground state.", "Its volume ends 5% smaller than in the measured structure from which it began. The calculation leaves out thermal and zero-point expansion."]}, "run_times": {"this_property": ["Our DFT code, r²SCAN+rVV10 single point with Bader charges (40 atoms, 120 k-points): 46 s on 16 vCPUs (AMD EPYC)."]}}